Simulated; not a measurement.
{"formula": "Na4HgBi2", "space_group": "R-3m", "property": "band gap", "method": {"name": "HSE06, without phonons or spin–orbit coupling, but for the values that name the coupling", "program": "dft", "known_error": "In our tests on 56 compounds of Tl, Pb or Bi, HSE06 without spin–orbit coupling missed the measured gap by 0.5 eV on average, and was usually too wide."}, "notes": ["The change that spin–orbit coupling makes to the gap is from HSE06 made self-consistent with it.", "In our tests on 16 gaps under 4 eV, HSE06 with the coupling was 0.2 eV narrower than measured on average, and it can be 1 eV narrower in an ionic crystal.", "Coordinates of k are in the reciprocal axes of the conventional cell."], "caution": "Some of these results are doubtful; see the notes after them.", "values": {"band_gap_eV": 0.53, "gap_type": "indirect", "valence_top_at": "zone-boundary point k = (0, 0, 1.5)", "conduction_bottom_at": "Γ", "least_direct_gap_eV": 0.77, "least_direct_gap_at": "Γ", "band_gap_with_spin_orbit_eV": 0.0}, "structure": {"cell": {"a": 5.45, "c": 28.389}, "sites": [["Na", "6c", 0, 0, 0.2105], ["Na", "6c", 0, 0, 0.3987], ["Hg", "3a", 0, 0, 0], ["Bi", "6c", 0, 0, 0.0965]], "relaxed_in": "r²SCAN+rVV10", "starting_structure": "a calculated one from the Alexandria database"}, "ground_state": {"method": "r²SCAN+rVV10", "program": "dft", "energy_above_hull_meV_per_atom": 51, "band_gap_eV": 0.38, "band_gap_with_spin_orbit_eV": 0.0, "magnetic_order": "none"}, "notes_on_the_results": {"notes": ["With the coupling, any gap is under 0.05 eV."]}, "run_times": {"this_property": ["HSE06 single point with band energies (7 atoms, 64 k-points, bands at 3 k-points): 24 s on 16 vCPUs (Intel Xeon).", "HSE06+SOC single point with band energies (7 atoms, 64 k-points, bands at 1 k-point): 58 s on 16 vCPUs (AMD EPYC).", "Together these used 22 vCPU-minutes."]}}